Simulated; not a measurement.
{"formula": "GaAs", "crystal": "GaAs", "space_group": "F-43m", "property": "how much a point defect lowers the lattice thermal conductivity", "of": {"defect": "C between the atoms", "charge": 0, "unpaired_electrons": 2, "masses_amu": {"C": 12.0}, "1e20_per_cm3_as_percent_of_the_atoms": 0.23}, "series": ["Defects between the atoms in GaAs, at a charge of 0, as scatterers of heat", "C between the atoms in GaAs, at each charge, as a scatterer of heat", "C between the atoms in different crystals, at a charge of 0, as a scatterer of heat"], "method": {"programs": "VASP 6.6.1 for the forces, phono3py 4.13 for three-phonon scattering and the Boltzmann equation, FourPhonon 1.3 for four-phonon scattering, and our own scripts for the sum over the three lowest branches, isotope scattering (by Tamura's formula), relaxations, force constants and T-matrix", "steps": ["The defect's spin and starting structure were taken from a separate search of ours in VASP, among several structures. By that search's energies in r²SCAN, set against HSE06's band edges, this is its stable charge for Fermi levels from 0.44 to 1.02 eV above the valence-band top, in a gap of 1.36 eV.", "It was relaxed in r²SCAN in supercells of 64 and 216 sites, and from r²SCAN's structure in HSE06 and in PBEsol in 64, each at that method's own lattice constants, with its spin held. Since one k-point can distort a defect in the small supercell, r²SCAN relaxed it there with 4 symmetric ones, and the force that one alone then leaves was taken out of the other two methods' relaxations. Its distances and stretching constants are given for the large supercell in r²SCAN, and for the small one in the other two. ", "In each of those, force constants were calculated for the guest and its first neighbours, and for any far-moved or spin-bearing atoms and their neighbours, by moves of ±0.02 Å, with symmetry used for equivalent atoms. In r²SCAN's small supercell that was done for the nearest 22 atoms, out to about the second neighbours, and every method takes the outer ones' part from there. HSE06 and PBEsol take the change from the small supercell to the large one from r²SCAN. Further out, to about 11 Å, the change in the force constants comes from the defect's strain and the pure crystal's third-order constants.", "Each phonon's rate of scattering is the T-matrix's, which holds to all orders for one defect in an endless crystal (after Mingo and others, 2010). It's averaged over the defect's orientations, multiplied by the concentration, and added to the phonon's other rates. A rate that is given for a frequency is a weighted mean over the phonons within about 12% of it, each scaled to it as the fourth power (or within about 20% and as the square, for the pure crystal's). So near a sharp resonance it can be far from the rate at that very frequency. Mass and bonds interfere, so their separate parts don't add up to the whole. A resonance here is a frequency at which one scattering channel's phase shift rises through an odd multiple of π/2, where that channel scatters as strongly as it can. It may be sharp or very broad, and is counted only if the shift goes on by at least 0.1π before it falls back. The shifts are found with the crystal's spectrum smoothed over about 0.2% of its highest frequency, so a resonance that needs a sharper feature of that spectrum, such as a flat band's edge, isn't counted. In 200 tests on coarser grids of frequencies and wavevectors, 96% gave the same result within 3%. In the others the lowest resonance moved by up to 60%, or was found on only one grid.", "The pure crystal was relaxed in each method, at 0 K and with no thermal expansion. HSE06's was relaxed in r²SCAN with the hybrid's change in the forces and stress added, as found in a supercell of 64 atoms.", "Its harmonic force constants come from moving each atom by ±0.02 Å, in r²SCAN in a supercell of 216 atoms. HSE06's and PBEsol's are those, plus the method's own difference from r²SCAN in 64 atoms. Each supercell has one k-point, away from Γ, and a cutoff of 420 eV. The host's Ga has its d shell in the PAW core. The dipoles' long-range part has VASP's Born charges in PBEsol, and the electronic permittivity in r²SCAN from our DFT code. It's multiplied by 1.01 in HSE06 and 0.88 in PBEsol, as fitted to their distant force constants.", "Its third- and fourth-order constants were fitted to the forces in small, randomly shaken supercells, in r²SCAN and in PBEsol. HSE06 has no fit of its own. It takes r²SCAN's, with the third order multiplied by 1.03, the ratio of the two methods' cubic forces in one shaken supercell.", "The conductivity is the lattice's alone, with three-phonon, four-phonon and natural isotope scattering, and is a mean over directions unless one is named. Relaxation times were summed over a mesh of 29,791 wavevectors, except in the three lowest branches, which our own script summed over 6,000 distinct ones that crowd towards Γ. There the three- and four-phonon rates are interpolated, with the three-phonon ones near Γ calculated on meshes two and four times as fine. For longer waves than were calculated, both are taken to fall as the square of the frequency. What the full solution of the Boltzmann equation adds to the relaxation times' result was taken from a mesh of 9,261 wavevectors, and the tunnelling between branches was added."], "known_error": "This method missed our pass mark against measurements at 300 K. For 11 impurities that give few free carriers, r²SCAN's added thermal resistivity is typically off by a factor of 1.6, either way, where the mark was 1.5. The worst three are off by 2.5 to 3, and the conductivity itself typically by 22%. Of 21 pairs of their samples that differ clearly, 15 are in the right order. A twelfth impurity gave no result. No interstitial is in that check. The change in the force constants is cut off beyond the nearest atoms, in every method alike. Against r²SCAN's own forces for a frozen sound wave, on ten dopants, that put the bonds' part of the scattering off by about 10% in the middle of the acoustic band, and by a typical factor of 1.5 (2.7 at worst) at the lowest frequencies tested, either way. Against published calculations of 12 defects, r²SCAN's added resistivity is within 40% for nine. For three shallow dopants it's about two to four times smaller than theirs, which we haven't explained."}, "results": {"r²SCAN": {"no_result": "Set in the endless crystal, the defect's force constants in r²SCAN leave one distortion unstable, though the supercell showed no clear instability. So it lies too near an instability for harmonic scattering rates."}, "HSE06": {"mean_conductivity_at_300_K_W_per_m_K": {"pure": 46.9, "1e17 per cm³": 46.9, "1e18 per cm³": 46.4, "1e19 per cm³": 42.6, "1e20 per cm³": 27.9, "1e21 per cm³": 11.7}, "defects_per_cm3_that_lower_it_by": {"a tenth": 1.1e+19, "half": 1.7e+20}, "with_1e20_defects_per_cm3": {"fall_at_300_K_percent": 41, "added_thermal_resistivity_at_300_K_m_K_per_kW": 15, "conductivity_at_300_K_with_part_of_the_scattering_W_per_m_K": {"the change of the bonds alone, as if the guest had no mass": 27.9}, "other_conductivities_W_per_m_K": {"at 200 K": {"pure": 76.5, "with_defects": 38.6}, "at 400 K": {"pure": 33.4, "with_defects": 22.0}, "at 600 K": {"pure": 20.8, "with_defects": 15.4}, "with boundaries that limit free paths to 20 nm, at 300 K": {"pure": 7.42, "with_defects": 5.87}, "with boundaries that limit free paths to 100 nm, at 300 K": {"pure": 17.3, "with_defects": 11.5}, "with boundaries that limit free paths to 1000 nm, at 300 K": {"pure": 33.3, "with_defects": 19.2}}, "below_which_half_of_the_heat_is_carried_by_relaxation_times_at_300_K": {"frequency_THz": {"pure": 1.8}, "free_path_nm": {"pure": 220}}, "mean_scattering_rates_of_phonons_at_300_K_per_ns": {"0.5 THz": {"in_the_pure_crystal": 1.9}, "1 THz": {"in_the_pure_crystal": 4.4}, "1.5 THz": {"in_the_pure_crystal": 7.9}, "2 THz": {"in_the_pure_crystal": 27}, "4 THz": {"in_the_pure_crystal": 70}}}, "lowest_resonance": {"frequency_THz": 0.78}, "the_guest's_neighbours": [{"to": "1 As", "distance_Å": 1.83, "stretching_constant_eV_per_Å2": 20.0}, {"to": "2 Ga", "distance_Å": 1.97, "stretching_constant_eV_per_Å2": 11.2}], "principal_stiffnesses_against_moving_that_atom_alone_eV_per_Å2": {"C": [2.7, 21.7, 24.5]}}, "PBEsol": {"mean_conductivity_at_300_K_W_per_m_K": {"pure": 36.9, "1e17 per cm³": 36.9, "1e18 per cm³": 36.4, "1e19 per cm³": 32.9, "1e20 per cm³": 22.1, "1e21 per cm³": 10.6}, "defects_per_cm3_that_lower_it_by": {"a tenth": 8.8e+18, "half": 1.9e+20}, "with_1e20_defects_per_cm3": {"fall_at_300_K_percent": 40, "added_thermal_resistivity_at_300_K_m_K_per_kW": 18, "conductivity_at_300_K_with_part_of_the_scattering_W_per_m_K": {"the change of the bonds alone, as if the guest had no mass": 22.2}, "other_conductivities_W_per_m_K": {"at 200 K": {"pure": 61.0, "with_defects": 31.4}, "at 400 K": {"pure": 26.2, "with_defects": 17.2}, "at 600 K": {"pure": 16.1, "with_defects": 11.9}, "with boundaries that limit free paths to 20 nm, at 300 K": {"pure": 6.14, "with_defects": 4.87}, "with boundaries that limit free paths to 100 nm, at 300 K": {"pure": 13.6, "with_defects": 8.98}, "with boundaries that limit free paths to 1000 nm, at 300 K": {"pure": 25.8, "with_defects": 14.6}}, "below_which_half_of_the_heat_is_carried_by_relaxation_times_at_300_K": {"frequency_THz": {"pure": 1.6}, "free_path_nm": {"pure": 250}}, "mean_scattering_rates_of_phonons_at_300_K_per_ns": {"0.5 THz": {"in_the_pure_crystal": 1.9}, "2 THz": {"in_the_pure_crystal": 44}, "3 THz": {"in_the_pure_crystal": 70}, "4 THz": {"in_the_pure_crystal": 130}}}, "lowest_resonance": {"frequency_THz": 1.6}, "the_guest's_neighbours": [{"to": "1 As", "distance_Å": 1.84, "stretching_constant_eV_per_Å2": 18.6}, {"to": "1 Ga", "distance_Å": 1.97, "stretching_constant_eV_per_Å2": 11.2}, {"to": "1 Ga", "distance_Å": 1.98, "stretching_constant_eV_per_Å2": 10.3}], "principal_stiffnesses_against_moving_that_atom_alone_eV_per_Å2": {"C": [2.0, 19.3, 24.1]}}}, "structure": {"host": {"cell_in_Å": {"r²SCAN": {"a": 5.672}, "HSE06": {"a": 5.667}, "PBEsol": {"a": 5.683}}, "sites_in_r²SCAN": [["Ga", "4a", 0.0, 0.0, 0.0], ["As", "4c", 0.25, 0.25, 0.25]], "starting_structure": "a measured one from the Crystallography Open Database"}, "the_guest's_place_in_r²SCAN_as_fractions_of_the_cell": [0.069, 0.751, 0.749], "nearby_atoms_in_r²SCAN_in_Å_from_the_guest_with_x_along_a_and_y_in_the_plane_of_a_and_b": [["C", 0.0, 0.0, 0.0], ["As", 1.84, -0.01, 0.01], ["Ga", -0.65, 1.32, 1.32], ["Ga", -0.65, -1.32, -1.32], ["As", -1.91, -0.03, 2.9], ["As", -1.91, 2.89, -0.03], ["As", -1.91, -2.9, 0.03], ["As", -1.91, 0.03, -2.89], ["Ga", 2.72, 1.58, -1.58], ["Ga", 2.72, -1.59, 1.59], ["Ga", -3.28, -1.45, 1.45], ["Ga", -3.29, 1.45, -1.45], ["As", 0.97, 2.7, 2.71], ["As", 0.97, -2.71, -2.7], ["As", 1.02, 2.83, -2.83], ["As", 1.02, -2.84, 2.84]]}, "notes": {"on all the methods": ["These values are for this defect alone, spread at random, with no clusters or precipitates. The higher concentrations may be far more than the crystal can dissolve.", "Scattering by the defect's spin, or by its hopping between equivalent distortions, is left out.", "In r²SCAN the defect has less symmetry in the small supercell than in the large one. So where HSE06 and PBEsol split neighbours or stiffnesses that are alike in r²SCAN, that's probably their small supercell's doing.", "Spin–orbit coupling is left out.", "In HSE06, the added resistivity at 1e20 per cm³ changes by 1.3% without the finest mesh of wavevectors, by relaxation times, and by 1.2% if the second neighbours' own force constants come from the strain alone.", "In the small supercell, one k-point leaves a force of up to 0.12 eV/Å in r²SCAN on the structure that was relaxed with several. So the defect feels its periodic images strongly there, and the other methods' differences from r²SCAN are less sure.", "The pure crystal's own force constants and scattering rates were calculated once beforehand, in 113 core-hours, which the runs below leave out."], "on HSE06": ["An atom beside the defect is held so loosely that it would move by 0.35 Å (root mean square) along its softest direction at 300 K, against 0.09 Å in the pure crystal. Harmonic force constants describe that poorly, so these values are rough."], "on PBEsol": ["Left free, it lost some of the symmetry of r²SCAN's structure in the small supercell, but gained under 1 meV by that. The single k-point lacks that symmetry too and is the likely cause, so it was relaxed again with the symmetry held, and that is the structure used."]}, "run_times": ["r²SCAN relaxation in VASP, 4 runs (65 to 217 atoms): 884 to 1,832 s each on 32 vCPUs (AMD EPYC, Intel Xeon).", "r²SCAN relaxation in VASP (65 atoms): 123 s on 16 vCPUs (AMD EPYC).", "r²SCAN force constants in VASP, 5 runs (65 atoms): 887 to 3,197 s each on 16 vCPUs (AMD EPYC, Intel Xeon).", "the change in the force constants, and the supercell's stability, 7 runs: 1 to 3 s each on 4 vCPUs (AMD EPYC, Intel Xeon).", "r²SCAN force constants in VASP, 7 runs (217 atoms): 1,755 to 3,473 s each on 32 vCPUs (AMD EPYC, Intel Xeon).", "the change in the force constants, matched between the supercells, 3 runs: 1 to 2 s each on 4 vCPUs (Intel Xeon).", "the T-matrix, and the Boltzmann equation in phono3py, with no result: 29 s on 16 vCPUs (AMD EPYC).", "HSE06 relaxation in VASP (65 atoms): 1,724 s on 16 vCPUs (AMD EPYC).", "HSE06 single point, with the orbitals' phases, in VASP (65 atoms): 437 s on 16 vCPUs (Intel Xeon).", "HSE06 force constants in VASP, 14 runs (65 atoms): 1,171 to 1,954 s each on 16 vCPUs (AMD EPYC, Intel Xeon).", "the T-matrix, and the Boltzmann equation in phono3py, 2 runs: 236 to 524 s each on 16 vCPUs (AMD EPYC).", "the scattering's phase shifts, for any resonances, 2 runs: 69 to 74 s each on 16 vCPUs (Intel Xeon).", "PBEsol relaxation in VASP, 2 runs (65 atoms): 259 to 324 s each on 16 vCPUs (AMD EPYC, Intel Xeon).", "PBEsol force constants in VASP, 2 runs (65 atoms): 577 to 1,767 s each on 16 vCPUs (AMD EPYC)."]}